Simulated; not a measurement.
{"defect": "Zn in place of Si", "place": "0.5 Å into the amorphous SiO₂ from interface 2, amorphous InGaZnO₄ over amorphous SiO₂", "stack": "amorphous SiO₂ on amorphous InGaZnO₄", "series": ["Zn on the Si site of amorphous SiO₂ in a stack of amorphous SiO₂ on amorphous InGaZnO₄, by its depth at interface 2, amorphous InGaZnO₄ over amorphous SiO₂"], "model": "The clean cell has 245 atoms and is 11.0 × 11.0 Å in the plane. It repeats 14 Å of amorphous InGaZnO₄ and 12 Å of amorphous SiO₂, with no vacuum. The periodic stack has 14 Å of amorphous InGaZnO₄ and 12 Å of amorphous SiO₂, with two abrupt interfaces and no hydrogen. Both glasses were melted and quenched together, with walls to keep their cations from mixing, on the learned potential NEP89, and then annealed on the learned potential PET-MAD, while a restraint kept the layers from polarising along the normal. This one was chosen from 8 that r²SCAN relaxed, by their energies, gaps, built-in fields and odd coordinations. r²SCAN aged it by keeping whichever of 644 local disturbances lowered it, and relaxed its atoms and its period at a fixed area. The disorder of so small a cell leaves a built-in field of about 0.6 V/nm in the amorphous SiO₂, in r²SCAN. It is one model of many possible local structures.", "method": "Plane-wave PAW DFT in our DFT code, with waves that fade out about a cutoff of 510 eV and end at 561, the one k-point (¼, ¼, ¼) and 0.01 eV of Gaussian smearing. The meta-GGA r²SCAN and the screened hybrid HSE06 each relaxed all the atoms, at a fixed lattice. The learned potential PET-MAD, which knows no charge, relaxed 50 starts near this site and proposed 19 forms. Rough neutral single points, and then the relaxed states' orbitals, suggested which charges could be stable with the Fermi level between about -1.2 and 4.2 eV on HSE06's scale below. No charge past ±4 was tried, nor past ±2 in a cell that differs from the clean one only by an O atom or an added H. r²SCAN relaxed the likeliest forms, and some that were built by rule, with the charge +2, +1, 0, −1 or −2. In each charge that it held, it also relaxed any new form among the lowest two that another learned potential found from those forms and 32 or more distortions. That search had two rounds, whose starts and forms are counted together, repeats included. The second had more and other distortions, and handed up to twice as many forms to r²SCAN. HSE06 relaxed the lowest of them and further starts, with the charge 0, −1 or −2. Each charge's lowest state was then solved again, in every functional, with a free spin and a search for lower electronic states. A charge counts only if it stays at the defect. Its periodic images are removed by this study's own solution of Komsa and Pasquarello's model, with a Gaussian charge and a fitted dipole between layers of calculated permittivity, lined up at the far atoms. As a check, HSE06 relaxed each state again in a cell of twice the area, without that search. A layer's band edges are calculated apart, in the same functional on a k-mesh, and lined up by the potential at its inner atoms. They are the bulk material's, and lack a thin layer's confinement, though a monolayer's are those of the lone sheet. A crystal's have r²SCAN's shift from spin–orbit coupling, which nothing else has, and a glass's lie in the tails of its bands. No energy has vibrations or temperature.", "known_errors": "Against 10 measured levels of dangling bonds at Si and SiC under SiO₂, HSE06 was 0.58 eV off on average (28% of the gap). That failed our check, as it did no better between like cases than predicting no change. On Si its +1/0 levels were on average 0.31 eV too low (28%), and its 0/−1 levels 0.13 eV too high (12%). On SiC those of a C adatom over a second-layer C, which may not be the measured centre, were 2.01 eV too high (62%). Against 46 measured levels of main-group defects in bulk crystals, placed in the middle of such stacks' channels, HSE06 gave a value for 43, and was 0.13 eV off on average (7% of the gap). That missed our marks, but beat predicting no change between like cases. Against 24 measured levels of transition metals placed likewise, HSE06 was 0.18 eV off on average (13% of the gap). That passed our check. Against 9 measured levels in insulators, which are less surely assigned, HSE06 gave a value for 7, and was 0.54 eV off on average (8% of the insulator's calculated gap), mostly too low. That missed our marks, but beat predicting no change between like cases. Against 36 measured valence offsets at insulators, HSE06 was 0.73 eV off on average (36% of their size), mostly too low. That missed our marks, but beat predicting no change between like cases. HSE06's isotropic hyperfine couplings were a median of 22% from 9 measured ones. That missed our marks, but beat predicting no change between like cases. This stack's HSE06 barrier for holes from amorphous InGaZnO₄ into amorphous SiO₂, as a mean over its interfaces, is 0.81 eV (51%) under one laboratory's measurement. A 4×4 k-mesh moved r²SCAN's formation energies of seven defects by up to 0.03 eV (about 1%) in a stack on Si that is 12 Å wide, and a Si vacancy's by 0.18 eV (about 5%) in one of 11 Å. The search for forms had one round unless the method says two, and it can miss a lower one, above all in a glass. After one round, a harder search put some charge over 0.1 eV lower in r²SCAN in 18 of 70 random defects, by 0.55 eV on average (19% of those formation energies) and up to 1.3. After two, a third round did so in 8 of 50 others, by 0.47 eV on average (23% of those formation energies) and up to 1.0. A state with fewer than two unpaired electrons had our DFT code's light search for lower electronic states, and its standard one lowered none of 180 such states. In 139 defects, VASP's r²SCAN levels on the same structures differed by 0.02 eV on average (0.8% of the first layer's HSE06 gap).", "notes": ["In HSE06 these atoms have left their sites in the clean stack, by up to 1.8 Å: in charge 0, O90; in charge −1 and −2, Ga8 and Zn44. The energies and levels of such a charge include that rearrangement.", "In charge −1 and −2 the atoms ended in different forms in HSE06 and r²SCAN, so part of their difference is one of structure.", "In HSE06's charge −1 and −2 the stack has rebonded well beyond the defect, and an atom over 5 Å away has moved by over 1 Å. Its energy and levels include that rearrangement.", "In HSE06's charge 0 the stack's own anions have bonded to each other (O90–O228), which takes two holes. A level that makes such a bond may be the stack's own, and the search reaches it beside only some defects.", "In HSE06's charge −1 and −2 the atoms that have moved or rebonded reach nearly or right across the cell, so that form may need its own periodic images. ", "The defect may have further levels in its own layer's wider gap, since a charge whose orbital lies in the bands of amorphous InGaZnO₄ can't be kept on it here."], "conventions": "Edges, levels and orbitals count from each functional's own valence edge of amorphous InGaZnO₄, where that layer comes nearest to the defect. A formation energy has the Fermi level there, and exchanges atoms with hcp Zn and Si. A solid element has its r²SCAN structure, a dense k-mesh, and no spin unless it's Cr, Mn, Fe, Co or Ni. A hybrid's energy for a metal is a doubtful zero, as the program often warned there of an unstable state, and its search lowered Co and Ni by 0.1 to 0.3 eV an atom. Atoms keep their numbers in the clean stack. The near atoms' places count from the defect's centre, with z across the layers. Each is at its periodic image nearest that, so a bond may cross the cell's edge. An IAO charge is an atom's charge in our DFT code's intrinsic atomic orbitals. A distortion includes any shift of whole layers against each other, which so small a cell can exaggerate.", "the_site_in_the_clean_stack_in_HSE06": {"atoms": [{"atom": "Si155", "bonds_angstrom": ["O 1.615", "O 1.620", "O 1.642", "O 1.654"], "bond_angles_degrees": [96.2, 105.1, 109.6, 111.1, 116.7, 117.8], "iao_charge": 1.76}]}, "band_edges_eV": {"HSE06": {"amorphous InGaZnO₄": {"valence": 0.0, "conduction": 2.62}, "amorphous SiO₂": {"valence": -1.12, "conduction": 6.35}}, "HISS": {"amorphous InGaZnO₄": {"valence": 0.0, "conduction": 3.55}, "amorphous SiO₂": {"valence": -1.28, "conduction": 7.26}}, "TASK": {"amorphous InGaZnO₄": {"valence": 0.0, "conduction": 2.47}, "amorphous SiO₂": {"valence": -1.34, "conduction": 7.16}}, "r²SCAN": {"amorphous InGaZnO₄": {"valence": 0.0, "conduction": 1.51}, "amorphous SiO₂": {"valence": -1.13, "conduction": 5.23}}}, "lowest held charges as the Fermi level rises through the gap of amorphous InGaZnO₄": {"HSE06": ["0", "−1", "−2"], "HISS": ["0", "−1", "−2"], "TASK": ["−1", "−2"], "r²SCAN": ["0", "−1", "−2"]}, "charge_transition_levels": [{"charges": "0/−1", "eV": {"HSE06": 1.11, "HISS": 1.45, "TASK": -0.25, "r²SCAN": 0.12}, "against amorphous InGaZnO₄": {"in the gap": ["HSE06", "HISS", "r²SCAN"], "under the valence edge": ["TASK"]}, "in_HSE06": {"both_charges_can_be_the_lowest": true, "mass_weighted_distortion_angstrom_root_u": 32.6, "note": "The two charges differ in their bonds, so the distortion and any relaxation energy include that rebonding, which may have a barrier.", "from the edges of amorphous InGaZnO₄, eV": {"over_valence": 1.11, "under_conduction": 1.52}, "from the edges of amorphous SiO₂, eV": {"over_valence": 2.23, "under_conduction": 5.24}}}, {"charges": "−1/−2", "eV": {"HSE06": 1.45, "HISS": 2.01, "TASK": 0.42, "r²SCAN": 0.6}, "against amorphous InGaZnO₄": {"in the gap": ["HSE06", "HISS", "TASK", "r²SCAN"]}, "in_HSE06": {"both_charges_can_be_the_lowest": true, "mass_weighted_distortion_angstrom_root_u": 6.6, "note": "The two charges differ in their bonds, so the distortion and any relaxation energy include that rebonding, which may have a barrier.", "from the edges of amorphous InGaZnO₄, eV": {"over_valence": 1.45, "under_conduction": 1.18}, "from the edges of amorphous SiO₂, eV": {"over_valence": 2.57, "under_conduction": 4.9}, "at the fixed atoms of charge −1": {"vertical_level_eV": 2.95, "relaxation_energy_eV": 1.51}, "at the fixed atoms of charge −2": {"vertical_level_eV": 0.28, "relaxation_energy_eV": 1.17}}}], "U = E(q+1) + E(q−1) − 2E(q), in eV, by q": {"−1": {"HSE06": 0.34, "HISS": 0.57, "TASK": 0.68, "r²SCAN": 0.48}}, "charge_states": [{"charge": "0", "formation_energy_eV": {"HSE06": 7.55, "HISS": 7.79, "r²SCAN": 7.65}, "in_HSE06": {"net_spin_moment_mu_B": 0, "atoms": [{"atom": "Zn246", "bonds_angstrom": {"O132": 1.786, "O90": 1.87, "O87": 1.948}, "bond_angles_degrees": [106.5, 117.4, 134.7], "iao_charge": 1.52}, {"atom": "Zn59", "bonds_angstrom": {"O119": 1.953, "O95": 1.961, "O222": 2.014, "O117": 2.028}, "bond_angles_degrees": [88.4, 98.9, 104.6, 115.2, 118.0, 130.1], "iao_charge": 1.52, "iao_charge_in_the_clean_stack": 1.54}, {"atom": "O90", "bonds_angstrom": {"O228": 1.5, "Zn246": 1.87, "In39": 2.128}, "bond_angles_degrees": [71.2, 96.0, 155.4], "iao_charge": -0.61, "iao_charge_in_the_clean_stack": -0.99}], "new_bonds_angstrom": {"Zn44–O87": 2.16, "O87–Zn246": 1.95, "O90–O228": 1.5, "O90–Zn246": 1.87, "O132–Zn246": 1.79}, "broken_bonds_angstrom": {"Zn59–O90": 3.9}, "largest_move_of_a_host_atom_angstrom": {"within 5 Å": 1.54, "beyond": 0.58}, "included_correction_for_periodic_images_eV": 0.0, "near_atoms_angstrom": {"Zn246": [0.0, 0.0, 0.0], "O132": [-0.01, -0.97, -1.5], "O90": [-0.38, 1.78, 0.41], "O87": [0.98, -1.04, 1.33], "O228": [0.81, 1.99, 1.3], "Ga8": [0.34, -2.72, 1.3], "O138": [3.05, 0.55, -0.45], "Si163": [0.32, -0.77, -3.03], "Zn43": [2.96, -0.77, 0.95], "O217": [-2.92, 1.11, -0.82], "O118": [-3.05, -1.66, -0.64], "In21": [2.5, 2.5, 0.1], "O103": [-1.14, -3.36, 0.34], "Zn44": [1.58, -0.43, 3.31], "Si152": [-3.7, -0.21, -0.22], "O133": [-0.23, 0.04, 3.71], "O186": [1.79, -0.11, -3.27], "O222": [-3.56, -0.1, 1.4], "In39": [-0.77, 3.43, 1.7], "O117": [-1.88, 2.6, 3.21], "Zn59": [-3.37, 1.28, 2.85], "O119": [-3.06, -0.17, 4.12], "O95": [-5.17, 2.06, 2.77]}}, "change of HSE06's formation energy in a cell of twice the area, eV": -0.04, "higher_forms_without_the_electronic_search": {"HSE06": [{"eV_higher": 0.13, "net_spin_moment_mu_B": 0, "new_bonds_angstrom": {"In21–O134": 2.06, "In23–O185": 2.41, "Zn43–O132": 1.99, "Zn44–O87": 2.14, "Zn51–O92": 2.11, "O87–Zn246": 2.05, "O90–O217": 1.45, "O90–Zn246": 2.01, "O132–Zn246": 1.91, "O228–Zn246": 1.92}, "broken_bonds_angstrom": {"Ga6–O201": 2.68, "Ga12–O111": 2.78, "In21–O71": 3.08, "In21–O199": 3.23, "In35–O119": 2.87, "Zn43–O134": 3.75, "Zn51–O122": 2.7, "Zn59–O90": 3.2}}], "r²SCAN": [{"eV_higher": 0.14, "net_spin_moment_mu_B": 0, "new_bonds_angstrom": {"In21–O134": 2.07, "In23–O185": 2.4, "Zn43–O132": 1.99, "Zn44–O87": 2.13, "Zn51–O92": 2.1, "O87–Zn246": 2.03, "O90–O217": 1.49, "O90–Zn246": 1.99, "O132–Zn246": 1.91, "O228–Zn246": 1.92}, "broken_bonds_angstrom": {"Ga6–O201": 2.62, "Ga12–O111": 2.76, "In21–O71": 3.02, "In21–O199": 3.18, "In35–O119": 2.87, "Zn43–O134": 3.79, "Zn44–O89": 3.23, "Zn51–O122": 2.66, "Zn59–O90": 3.23}}, {"eV_higher": 0.21, "net_spin_moment_mu_B": 0, "new_bonds_angstrom": {"Zn44–O87": 2.12, "O87–Zn246": 1.95, "O90–O228": 1.55, "O90–Zn246": 1.9, "O132–Zn246": 1.77}, "broken_bonds_angstrom": {"Zn44–O89": 3.04, "Zn59–O90": 3.7}}, {"eV_higher": 0.34, "net_spin_moment_mu_B": 0, "new_bonds_angstrom": {"Zn44–O87": 2.12, "O87–Zn246": 2.03, "O90–O217": 1.5, "O90–Zn246": 2.14, "O132–Zn246": 1.81, "O228–Zn246": 1.89}, "broken_bonds_angstrom": {"Zn44–O89": 3.08, "Zn59–O90": 3.2}}]}}, {"charge": "−1", "formation_energy_eV": {"HSE06": 8.65, "HISS": 9.24, "r²SCAN": 7.77}, "in_HSE06": {"net_spin_moment_mu_B": 1, "atoms": [{"atom": "Zn246", "bonds_angstrom": {"O132": 1.826, "O87": 1.945, "O228": 2.048, "O90": 2.097}, "bond_angles_degrees": [78.9, 92.6, 113.6, 114.3, 115.6, 130.0], "iao_charge": 1.53}, {"atom": "O90", "bonds_angstrom": {"Zn59": 2.028, "Zn246": 2.097, "In39": 2.315}, "bond_angles_degrees": [96.9, 110.6, 141.9], "iao_charge": -0.67, "iao_charge_in_the_clean_stack": -0.99}, {"atom": "Ga8", "bonds_angstrom": {"O87": 1.787, "O187": 1.819, "O232": 1.858, "O185": 1.915}, "bond_angles_degrees": [97.9, 103.3, 107.4, 110.4, 117.1, 120.4], "iao_charge": 0.99, "iao_charge_in_the_clean_stack": 1.12}, {"atom": "O103", "bonds_angstrom": {"Si153": 1.644, "Zn51": 2.006, "In34": 2.15}, "bond_angles_degrees": [108.8, 111.0, 122.0], "iao_charge": -1.0, "iao_charge_in_the_clean_stack": -0.88}, {"atom": "In27", "bonds_angstrom": {"O231": 2.107, "O89": 2.117, "O225": 2.163, "O192": 2.177, "O121": 2.249, "O221": 2.253}, "iao_charge": 1.17, "iao_charge_in_the_clean_stack": 1.17}, {"atom": "O232", "bonds_angstrom": {"Ga8": 1.858, "Zn47": 2.01, "In33": 2.178}, "bond_angles_degrees": [88.3, 103.8, 162.0], "iao_charge": -0.99, "iao_charge_in_the_clean_stack": -1.1}, {"atom": "In29", "bonds_angstrom": {"O218": 2.062, "O213": 2.063, "O222": 2.086, "O115": 2.14, "O211": 2.146}, "iao_charge": 1.27, "iao_charge_in_the_clean_stack": 1.27}, {"atom": "O119", "bonds_angstrom": {"Ga10": 1.83, "Zn59": 1.92, "Ga3": 2.077}, "bond_angles_degrees": [97.9, 123.8, 137.0], "iao_charge": -0.96, "iao_charge_in_the_clean_stack": -0.95}], "new_bonds_angstrom": {"Ga3–O119": 2.08, "Ga8–O232": 1.86, "In23–O185": 2.29, "In29–O211": 2.15, "Zn44–O88": 2.07, "Zn44–O228": 2.03, "Zn51–O103": 2.01, "O87–Zn246": 1.94, "O90–Zn246": 2.1, "O132–Zn246": 1.83, "O228–Zn246": 2.05}, "broken_bonds_angstrom": {"Ga8–O103": 3.7, "In27–O232": 3.5, "In29–O119": 3.92, "In29–O122": 3.05, "In34–O185": 2.87, "In34–O199": 2.9, "In35–O119": 3.14, "Zn44–O232": 3.63, "Zn45–O225": 2.41, "Zn51–O106": 3.25, "Zn59–O117": 2.63, "Zn60–O62": 2.96}, "largest_move_of_a_host_atom_angstrom": {"within 5 Å": 1.75, "beyond": 1.09}, "hirshfeld_spins": {"O90": 0.85}, "hyperfine_couplings_MHz": [{"atom": "O90", "isotope": "O-17", "isotropic": -56.4, "principal_values": [-326.3, 78.2, 78.8]}, {"atom": "O217", "isotope": "O-17", "isotropic": -29.4, "principal_values": [-47.8, -20.3, -20.2]}, {"atom": "Zn59", "isotope": "Zn-67", "isotropic": -21.0, "principal_values": [-23.2, -20.0, -19.7]}, {"atom": "Zn246", "isotope": "Zn-67", "isotropic": -15.0, "principal_values": [-16.4, -14.9, -13.6]}], "localised_orbitals": [{"eV": 2.52, "spin": "down", "filling": 0.0, "share_on_the_near_atoms": 0.91, "largest_shares": {"O90": 0.76}}], "included_correction_for_periodic_images_eV": 0.02, "near_atoms_angstrom": {"Zn246": [-0.19, 0.12, 0.42], "O132": [-0.19, -0.03, -1.4], "O87": [1.07, -1.06, 1.32], "O228": [0.7, 1.8, 1.17], "O90": [-1.85, 1.15, 1.18], "Si163": [0.06, -0.37, -2.91], "O138": [2.93, 0.4, -0.64], "Zn43": [2.91, -0.68, 0.92], "Zn44": [1.28, 0.94, 2.92], "O217": [-3.12, 0.8, -0.94], "In21": [2.46, 2.32, 0.16], "In39": [-0.79, 3.19, 1.49], "O133": [-0.3, 0.04, 3.64], "Ga8": [1.38, -2.48, 2.36], "O186": [1.46, 0.26, -3.48], "O118": [-3.39, -2.0, -0.77], "O103": [-1.7, -3.61, 0.64], "Si152": [-3.99, -0.5, -0.45], "Zn59": [-3.4, 0.95, 2.48], "O222": [-4.13, -0.43, 1.18], "O185": [2.01, -3.8, 1.13], "O187": [-0.05, -3.19, 3.24], "Si153": [-3.2, -3.45, -0.01], "Ga3": [-1.11, 1.55, 4.35], "O211": [4.14, -2.19, 1.0], "Zn51": [-1.8, -3.8, 2.63], "In34": [-0.27, -5.03, -0.12], "O232": [2.53, -2.35, 3.81], "O119": [-2.93, 0.56, 4.3], "O213": [-4.24, -3.54, 1.22], "In29": [-5.11, -1.95, 2.22], "Zn47": [1.45, -3.78, 4.72], "O89": [1.06, 0.29, 6.33], "O218": [5.29, -0.75, 3.78], "Ga10": [-3.51, -0.58, 5.61], "O225": [0.4, -2.82, 6.01], "In33": [4.35, -2.22, 5.01], "O115": [-5.37, -3.5, 3.67], "In27": [1.75, -1.55, 7.12], "O192": [3.81, -1.0, 6.67], "O121": [-0.06, -0.96, 8.32], "O231": [2.05, -3.22, 8.37], "O221": [2.39, -0.57, 9.05]}}, "higher_forms_without_the_electronic_search": {"HSE06": [{"eV_higher": 0.12, "net_spin_moment_mu_B": 1, "new_bonds_angstrom": {"Ga8–O90": 1.92, "In21–O134": 2.1, "In23–O185": 2.16, "Zn43–O132": 2.07, "Zn44–O87": 2.02, "Zn51–O92": 2.06, "O87–Zn246": 2.15, "O90–Zn246": 2.0, "O132–Zn246": 1.91, "O228–Zn246": 1.88}, "broken_bonds_angstrom": {"Ga6–O201": 2.43, "Ga8–O185": 2.95, "Ga12–O111": 2.69, "In21–O199": 3.1, "In35–O119": 2.8, "In39–O90": 4.09, "Zn43–O134": 3.8, "Zn51–O122": 2.7, "Zn59–O90": 3.09}}], "r²SCAN": [{"eV_higher": 0.03, "net_spin_moment_mu_B": 1, "new_bonds_angstrom": {"Ga3–O119": 2.08, "Ga8–O232": 1.86, "In23–O185": 2.32, "In29–O211": 2.17, "Zn44–O88": 2.08, "Zn44–O228": 2.02, "Zn51–O103": 2.0, "O87–Zn246": 1.95, "O90–Zn246": 2.05, "O132–Zn246": 1.83, "O228–Zn246": 2.06}, "broken_bonds_angstrom": {"Ga8–O103": 3.69, "In27–O232": 3.44, "In29–O119": 3.9, "In29–O122": 2.98, "In34–O185": 2.82, "In34–O199": 2.7, "In35–O119": 3.11, "Zn44–O89": 3.42, "Zn44–O232": 3.65, "Zn51–O106": 3.21, "Zn59–O117": 2.56, "Zn60–O62": 2.85}}, {"eV_higher": 0.12, "net_spin_moment_mu_B": 1, "new_bonds_angstrom": {"Zn44–O87": 2.15, "O87–Zn246": 2.02, "O90–Zn246": 2.04, "O132–Zn246": 1.83, "O228–Zn246": 1.92}, "broken_bonds_angstrom": {"Zn44–O89": 3.11}}, {"eV_higher": 0.32, "net_spin_moment_mu_B": 1, "new_bonds_angstrom": {"Zn44–O87": 2.14, "O87–Zn246": 1.98, "O132–Zn246": 1.79, "O228–Zn246": 1.84}, "broken_bonds_angstrom": {"Zn44–O89": 3.09}}]}}, {"charge": "−2", "formation_energy_eV": {"HSE06": 10.1, "HISS": 11.25, "r²SCAN": 8.37}, "in_HSE06": {"net_spin_moment_mu_B": 0, "atoms": [{"atom": "Zn246", "bonds_angstrom": {"O132": 1.869, "O90": 1.964, "O87": 2.017, "O228": 2.08}, "bond_angles_degrees": [82.4, 90.3, 105.3, 108.9, 121.0, 133.0], "iao_charge": 1.52}, {"atom": "Ga3", "bonds_angstrom": {"O117": 1.825, "O133": 1.828, "O102": 1.854, "O119": 1.917}, "bond_angles_degrees": [99.2, 100.0, 104.7, 106.7, 115.3, 126.4], "iao_charge": 1.02, "iao_charge_in_the_clean_stack": 1.04}, {"atom": "O88", "bonds_angstrom": {"Zn60": 1.935, "Zn44": 1.985, "In40": 2.061}, "bond_angles_degrees": [92.3, 106.2, 160.8], "iao_charge": -1.13, "iao_charge_in_the_clean_stack": -0.95}, {"atom": "Ga4", "bonds_angstrom": {"O121": 1.803, "O237": 1.828, "O234": 1.85, "O74": 1.897}, "bond_angles_degrees": [91.8, 92.4, 99.0, 118.7, 123.8, 130.6], "iao_charge": 1.07, "iao_charge_in_the_clean_stack": 1.07}, {"atom": "O79", "bonds_angstrom": {"Ga9": 1.91, "In32": 2.061, "In26": 2.189}, "bond_angles_degrees": [98.1, 121.5, 138.5], "iao_charge": -0.81, "iao_charge_in_the_clean_stack": -0.79}, {"atom": "Ga8", "bonds_angstrom": {"O87": 1.782, "O187": 1.832, "O232": 1.863, "O185": 1.921}, "bond_angles_degrees": [96.1, 105.0, 105.3, 110.4, 114.5, 124.2], "iao_charge": 0.98, "iao_charge_in_the_clean_stack": 1.12}, {"atom": "O103", "bonds_angstrom": {"Si153": 1.644, "Zn51": 1.987, "In34": 2.169}, "bond_angles_degrees": [108.1, 110.8, 123.4], "iao_charge": -1.0, "iao_charge_in_the_clean_stack": -0.88}, {"atom": "In27", "bonds_angstrom": {"O231": 2.102, "O89": 2.102, "O225": 2.168, "O192": 2.179, "O221": 2.262, "O121": 2.271}, "iao_charge": 1.17, "iao_charge_in_the_clean_stack": 1.17}], "new_bonds_angstrom": {"Ga3–O119": 1.92, "Ga8–O232": 1.86, "In23–O185": 2.35, "In29–O211": 2.14, "Zn44–O88": 1.99, "Zn44–O228": 1.99, "Zn51–O103": 1.99, "O87–Zn246": 2.02, "O90–Zn246": 1.96, "O132–Zn246": 1.87, "O228–Zn246": 2.08}, "broken_bonds_angstrom": {"Ga3–O88": 2.72, "Ga4–O79": 2.54, "Ga8–O103": 3.73, "In27–O232": 3.48, "In29–O119": 3.9, "In29–O122": 3.12, "In34–O185": 2.79, "In34–O199": 2.88, "In35–O119": 3.23, "Zn44–O232": 3.77, "Zn51–O106": 3.32, "Zn59–O117": 2.97, "Zn60–O62": 2.99}, "largest_move_of_a_host_atom_angstrom": {"within 5 Å": 1.79, "beyond": 1.19}, "included_correction_for_periodic_images_eV": 0.15, "near_atoms_angstrom": {"Zn246": [-0.35, 0.18, 0.51], "O132": [-0.14, 0.02, -1.34], "O87": [0.98, -1.1, 1.31], "O228": [0.78, 1.8, 1.18], "O90": [-1.83, 1.24, 1.27], "Si163": [0.04, -0.35, -2.84], "O138": [2.91, 0.36, -0.67], "Zn43": [2.81, -0.68, 0.91], "In21": [2.45, 2.3, 0.11], "Zn44": [1.29, 1.05, 2.96], "O217": [-3.17, 0.68, -1.1], "Ga8": [1.36, -2.5, 2.35], "O133": [-0.25, 0.1, 3.76], "O186": [1.42, 0.25, -3.5], "O103": [-1.73, -3.65, 0.62], "O118": [-3.43, -2.09, -0.84], "Si152": [-4.04, -0.58, -0.54], "O185": [1.95, -3.87, 1.14], "O187": [-0.08, -3.21, 3.23], "Ga3": [-1.36, 1.46, 4.28], "Si153": [-3.23, -3.51, -0.04], "O117": [-1.63, 3.03, 3.4], "Zn51": [-1.84, -3.78, 2.6], "In34": [-0.25, -5.08, -0.07], "O88": [1.15, 2.52, 4.29], "O232": [2.48, -2.42, 3.84], "O119": [-3.05, 0.56, 4.22], "O89": [1.13, 0.33, 6.39], "O102": [-1.31, 1.87, 6.09], "In40": [2.33, 1.96, 5.88], "O225": [0.39, -2.81, 6.02], "Zn60": [0.79, 4.25, 5.06], "O74": [-1.86, -1.0, 6.33], "In27": [1.75, -1.54, 7.12], "O192": [3.82, -1.01, 6.67], "O121": [-0.08, -0.95, 8.32], "Ga4": [-1.62, -1.84, 8.02], "O237": [-1.78, -3.66, 8.12], "O231": [2.07, -3.22, 8.35], "O221": [2.38, -0.58, 9.07], "O234": [-3.31, -1.59, 8.71], "Ga9": [0.61, -1.34, 10.09], "O79": [-1.07, -2.16, 10.48], "In32": [-1.34, -4.2, 10.31], "In26": [-2.9, -1.7, 11.58]}}, "higher_forms_without_the_electronic_search": {"HSE06": [{"eV_higher": 0.1, "net_spin_moment_mu_B": 0, "new_bonds_angstrom": {"Ga8–O90": 1.81, "In21–O134": 2.09, "In23–O185": 2.15, "In29–O90": 2.34, "Zn43–O132": 2.06, "Zn44–O87": 2.0, "Zn51–O92": 2.02, "O87–Zn246": 2.15, "O90–Zn246": 1.97, "O132–Zn246": 2.0, "O228–Zn246": 1.92}, "broken_bonds_angstrom": {"Ga6–O201": 2.53, "Ga8–O185": 3.1, "Ga12–O111": 2.69, "In21–O71": 2.57, "In21–O199": 3.21, "In29–O115": 2.89, "In35–O119": 2.85, "In39–O90": 4.38, "Zn43–O134": 3.72, "Zn51–O122": 2.87, "Zn59–O90": 3.12}}], "r²SCAN": [{"eV_higher": 0.11, "net_spin_moment_mu_B": 0, "new_bonds_angstrom": {"Ga3–O119": 2.04, "Ga8–O232": 1.87, "In23–O185": 2.36, "In29–O211": 2.16, "Zn44–O88": 2.08, "Zn44–O228": 1.99, "Zn51–O103": 1.99, "O87–Zn246": 2.02, "O90–Zn246": 1.95, "O132–Zn246": 1.87, "O228–Zn246": 2.09}, "broken_bonds_angstrom": {"Ga4–O79": 2.41, "Ga8–O103": 3.72, "In27–O232": 3.43, "In29–O119": 3.93, "In29–O122": 3.02, "In34–O185": 2.78, "In34–O199": 2.73, "In35–O119": 3.17, "Zn44–O89": 3.5, "Zn44–O232": 3.71, "Zn51–O106": 3.27, "Zn59–O117": 2.79, "Zn60–O62": 2.89}}, {"eV_higher": 0.5, "net_spin_moment_mu_B": 0, "new_bonds_angstrom": {"Zn44–O87": 2.13, "O87–Zn246": 2.09, "O90–Zn246": 1.94, "O132–Zn246": 1.86, "O228–Zn246": 1.96}, "broken_bonds_angstrom": {"Zn44–O89": 3.23}}, {"eV_higher": 0.62, "net_spin_moment_mu_B": 0, "new_bonds_angstrom": {"Ga9–O231": 2.3, "In23–O88": 2.2, "In23–O228": 2.44, "Zn44–O87": 2.18, "Zn51–O92": 2.04, "O87–Zn246": 1.99, "O90–Zn246": 1.9, "O132–Zn246": 1.87, "O228–Zn246": 2.21}, "broken_bonds_angstrom": {"Ga6–O201": 2.74, "Ga12–O111": 2.83, "In23–O81": 3.22, "In35–O119": 2.69, "Zn44–O89": 3.11, "Zn51–O122": 2.7}}, {"eV_higher": 0.69, "net_spin_moment_mu_B": 0, "new_bonds_angstrom": {"Zn42–O90": 1.98, "Zn44–O87": 2.16, "Zn51–O92": 2.06, "O87–Zn246": 1.99, "O132–Zn246": 1.8, "O228–Zn246": 1.85}, "broken_bonds_angstrom": {"Ga6–O201": 2.77, "Ga12–O111": 2.91, "In35–O119": 2.81, "Zn42–O75": 2.79, "Zn44–O89": 3.1, "Zn51–O122": 2.8}}]}}], "to_add_to_HSE06's_formation_energies_eV": {"with Si from amorphous SiO₂ that is in equilibrium with the element O": -8.58}, "charges_tried_and_not_held": {"r²SCAN": {"+2": "a hole lay in the stack's own filled states, wholly or in part", "+1": "the charge or a change of bonds went elsewhere in the stack"}}, "agreement_of_the_functionals": {"formation_energies_of_one_sign": "3 of 3"}, "run_times": ["r²SCAN relaxation in our DFT code, 16 runs (245 atoms): 102 to 697 s each on 16 vCPUs (AMD EPYC, AMD EPYC 9755, Intel Xeon, Intel Xeon 6975P-C, Intel Xeon Platinum 8488C).", "search of the defect's forms with the learned potential PET-MAD, 2 runs (245 atoms): 382 to 456 s each on 16 vCPUs (AMD EPYC).", "r²SCAN single point with a search for lower states in our DFT code, 3 runs (245 atoms): 126 to 244 s each on 16 vCPUs (AMD EPYC).", "r²SCAN rough single points on the proposed forms in our DFT code, 5 runs (245 atoms): 37 to 224 s each on 16 vCPUs (AMD EPYC, Intel Xeon, Intel Xeon 6975P-C).", "relaxations with a learned potential, and not DFT, 5 runs (245 atoms): 6 to 17 s each on one shared H100.", "r²SCAN relaxation in our DFT code, 20 runs (245 atoms): 13 to 41 s each on one H100.", "r²SCAN single point with a search for lower states in our DFT code, 3 runs (245 atoms): 13 to 15 s each on one H100.", "HSE06 relaxation in our DFT code (245 atoms): 22 s on one H200.", "HSE06 single point with a search for lower states in our DFT code (245 atoms): 39 s on one H200.", "HSE06 relaxation in our DFT code, 10 runs (245 to 490 atoms): 19 to 110 s each on one H100.", "HSE06 single point with a search for lower states in our DFT code, 5 runs (245 atoms): 36 to 117 s each on one H100.", "HISS single point with a search for lower states in our DFT code, 3 runs (245 atoms): 50 to 63 s each on one H100.", "HISS single point with a search for lower states in our DFT code (245 atoms): 61 s on one H200.", "TASK single point with a search for lower states in our DFT code, 3 runs (245 atoms): 13 to 15 s each on one H100.", "TASK single point with a search for lower states in our DFT code (245 atoms): 119 s on 16 vCPUs (AMD EPYC)."]}